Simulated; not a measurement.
{"material": "monolayer HfS₂ on HfTe₂", "family": "contacts to monolayer semiconductors", "design": {"channel": "HfS2", "contact": "HfTe2", "face": null}, "system": "monolayer HfS₂ on HfTe₂", "channel": "HfS₂", "contact": "HfTe₂", "contact_structure": "1T", "contact_face": "(0001)", "method": "One unstrained sheet on a slab of the contact, relaxed in r²SCAN+rVV10 by our DFT code, with 0.1 eV of Gaussian smearing, from a structure that the learned potential PET-MAD had chosen and relaxed. The free sheet's HSE06 band edges, with spin–orbit shifts from r²SCAN in VASP, are placed by the electrostatic potential at the sheet's innermost atoms. The values are the cells' weighted mean.", "check_against_measurements": {"summary": "Against published spectra of 18 monolayers on clean conductors (such as those of Bruix et al.), hole barriers were 0.20 eV off (root mean square, and 0.64 at worst), and the change from one channel to another 0.13 eV off, while three monolayer transistors' electron barriers (Xing et al. and Liu et al.) were 0.16 to 0.63 eV under the calculated ones. The change from one contact to another is much less sure: in those spectra it was 0.23 eV off, no better than predicting no change (0.20), and in devices, mostly of thicker flakes that were calculated as one sheet, it was 0.34 eV off against 0.42, a gain that rests on one laboratory's series, with only 5 of 14 large calculated changes measured at half their size or more. One more measured contact gave no result, as its relaxation didn't settle. A later comparison, with one spectrum each of MoSSe, WSSe, PtTe₂, phosphorene, arsenene and PbI₂ (such as that of Sakano et al.), was worse: their hole barriers were 0.38 eV off (0.73 for phosphorene), and a change of channel 0.41 eV, against 0.73 for predicting none. Beyond those, only the dichalcogenides of Mo and W, PtSe₂, InSe and GaSe were compared. The other properties, the metallic compounds and most of the other contacts weren't.", "properties": {"electron barrier": {"bar": "missed, with an error of 0.23 eV in a change of contact in spectra, against 0.20 for predicting no change, though it met the bar in devices and, over all the spectra, for a change of channel", "least_change_taken_as_resolved": "0.45 eV"}, "hole barrier": {"bar": "missed, with an error of 0.23 eV in a change of contact in spectra, against 0.20 for predicting no change, though it met the bar in devices and, over all the spectra, for a change of channel", "least_change_taken_as_resolved": "0.45 eV"}}, "failed": {"a barrier's change between two contacts, against spectra": "an error in a change of 0.23 eV, against a bar of 0.40 and 0.20 for predicting no change, though it beat that against devices"}}, "limits": "This is an ideal, clean and static contact to an undoped sheet, unlike a metal that is evaporated straight onto one. The free sheet's edges are moved rigidly, which leaves out the contact's screening of the gap and the mixing of their states. Barriers read from transistors can be far lower. Only pure Fe, Co and Ni have spin, and no charge density wave is looked for, though a contact's free top layer can relax into one. The sheet can shift one thin slab's work function by up to about 0.3 eV.", "definitions": "The electron barrier is the sheet's conduction edge less the Fermi level, and the hole barrier the Fermi level less its valence edge. The spacing is between the two facing planes of atoms. The work of separation parts the two without letting either relax.", "free_sheet": {"structure": "1T", "lattice_A": [3.633, 3.633], "ionisation_energy_eV": 6.946, "electron_affinity_eV": 4.893}, "values": {"electron_barrier_eV": 0.269, "hole_barrier_eV": 1.784, "work_function_of_slab_underside_eV": 4.885, "vacuum_level_change_on_adding_sheet_eV": 0.271, "rigid_work_of_separation_J_per_m2": 0.232, "spacing_between_outer_planes_A": 3.486}, "cells": [{"contact_thickness": "2 layers", "contact_strains": [0.0139, 0.0139], "area_A2": 182.91, "weight": 0.228, "values": {"electron_barrier_eV": 0.281, "hole_barrier_eV": 1.772, "work_function_of_slab_underside_eV": 4.924, "vacuum_level_change_on_adding_sheet_eV": 0.244, "rigid_work_of_separation_J_per_m2": 0.23, "spacing_between_outer_planes_A": 3.478}, "largest_force_eV_per_A": 0.006, "structure_from_learned_potential": {"cell_A": [[14.533, 0.0, 0.0], [-7.266, 12.586, 0.0], [0.0, 0.0, 30.711]], "symbols": ["Hf", "S", "S", "Hf", "S", "S", "Hf", "S", "S", "Hf", "S", "S", "Hf", "S", "S", "Hf", "S", "S", "Hf", "S", "S", "Hf", "S", "S", "Hf", "S", "S", "Hf", "S", "S", "Hf", "S", "S", "Hf", "S", "S", "Hf", "S", "S", "Hf", "S", "S", "Hf", "S", "S", "Hf", "S", "S", "Te", "Te", "Te", "Te", "Te", "Te", "Te", "Te", "Te", "Te", "Te", "Te", "Te", "Hf", "Hf", "Hf", "Hf", "Hf", "Hf", "Hf", "Hf", "Hf", "Hf", "Hf", "Hf", "Hf", "Te", "Te", "Te", "Te", "Te", "Te", "Te", "Te", "Te", "Te", "Te", "Te", "Te", "Te", "Te", "Te", "Te", "Te", "Te", "Te", "Te", "Te", "Te", "Te", "Te", "Te", "Hf", "Hf", "Hf", "Hf", "Hf", "Hf", "Hf", "Hf", "Hf", "Hf", "Hf", "Hf", "Hf", "Te", "Te", "Te", "Te", "Te", "Te", "Te", "Te", "Te", "Te", "Te", "Te", "Te"], "positions_A": [[0.466, 0.222, 22.191], [0.453, 2.305, 23.651], [2.278, 1.294, 20.767], [-1.355, 3.373, 22.223], [-1.38, 5.458, 23.681], [0.468, 4.449, 20.831], [-3.169, 6.522, 22.225], [-3.183, 8.624, 23.652], [-1.322, 7.572, 20.832], [-4.98, 9.666, 22.192], [-4.983, 11.764, 23.62], [-3.143, 10.707, 20.767], [4.099, 0.224, 22.192], [4.114, 2.31, 23.642], [5.92, 1.269, 20.749], [2.277, 3.367, 22.253], [2.288, 5.452, 23.711], [4.073, 4.433, 20.81], [0.464, 6.518, 22.307], [0.46, 8.635, 23.712], [2.278, 7.56, 20.871], [-1.346, 9.669, 22.253], [-1.35, 11.788, 23.643], [0.49, 10.689, 20.812], [7.739, 0.225, 22.2], [7.743, 2.33, 23.615], [9.559, 1.261, 20.743], [5.914, 3.366, 22.196], [5.944, 5.449, 23.655], [7.721, 4.422, 20.741], [4.101, 6.51, 22.283], [4.124, 8.622, 23.695], [5.891, 7.552, 20.8], [2.291, 9.663, 22.284], [2.289, 11.794, 23.657], [4.094, 10.686, 20.802], [11.372, 0.222, 22.202], [11.349, 2.325, 23.625], [13.182, 1.284, 20.76], [9.549, 3.371, 22.169], [9.543, 5.456, 23.626], [11.381, 4.44, 20.761], [7.733, 6.514, 22.201], [7.75, 8.611, 23.636], [9.558, 7.565, 20.761], [5.922, 9.658, 22.228], [5.924, 11.771, 23.636], [7.726, 10.703, 20.757], [0.013, 0.002, 17.299], [3.923, 0.964, 17.3], [1.143, 3.87, 17.286], [-1.666, 6.764, 17.288], [-4.47, 9.677, 17.297], [7.828, 1.937, 17.315], [5.046, 4.854, 17.298], [2.24, 7.749, 17.272], [-0.566, 10.64, 17.289], [11.753, 2.896, 17.31], [8.956, 5.812, 17.311], [6.151, 8.731, 17.292], [3.348, 11.62, 17.296], [1.695, 1.603, 15.58], [5.604, 2.581, 15.592], [2.817, 5.482, 15.573], [0.002, 8.378, 15.569], [-2.793, 11.285, 15.58], [9.516, 3.54, 15.6], [6.727, 6.458, 15.589], [3.918, 9.362, 15.573], [1.115, 12.261, 15.587], [-1.101, 4.497, 15.583], [-3.902, 7.409, 15.585], [7.836, 10.324, 15.579], [12.306, 0.636, 15.588], [-0.55, 2.253, 13.855], [3.371, 3.227, 13.854], [0.568, 6.124, 13.85], [-2.235, 9.033, 13.85], [-5.023, 11.942, 13.848], [7.282, 4.198, 13.867], [4.49, 7.105, 13.852], [1.678, 10.012, 13.851], [6.152, 0.33, 13.858], [11.187, 5.155, 13.862], [8.396, 8.068, 13.855], [5.597, 10.979, 13.851], [10.065, 1.295, 13.865], [0.0, 0.0, 10.446], [3.913, 0.968, 10.446], [1.118, 3.873, 10.446], [-1.677, 6.777, 10.446], [-4.472, 9.682, 10.446], [7.825, 1.936, 10.446], [5.031, 4.841, 10.446], [2.236, 7.745, 10.446], [-0.559, 10.65, 10.446], [11.738, 2.904, 10.446], [8.943, 5.809, 10.446], [6.149, 8.713, 10.446], [3.354, 11.618, 10.446], [1.677, 1.614, 8.727], [5.59, 2.582, 8.727], [2.795, 5.486, 8.727], [0.0, 8.391, 8.727], [-2.795, 11.295, 8.727], [9.502, 3.55, 8.727], [6.708, 6.454, 8.727], [3.913, 9.359, 8.727], [1.118, 12.263, 8.727], [-1.118, 4.518, 8.727], [-3.913, 7.422, 8.727], [7.825, 10.327, 8.727], [12.297, 0.645, 8.727], [-0.559, 2.259, 7.0], [3.354, 3.227, 7.0], [0.559, 6.132, 7.0], [-2.236, 9.036, 7.0], [-5.031, 11.94, 7.0], [7.266, 4.195, 7.0], [4.472, 7.1, 7.0], [1.677, 10.004, 7.0], [6.149, 0.323, 7.0], [11.179, 5.163, 7.0], [8.384, 8.068, 7.0], [5.59, 10.972, 7.0], [10.061, 1.291, 7.0]]}, "structure_after_dft": {"cell_A": [[14.533, 0.0, 0.0], [-7.266, 12.586, 0.0], [0.0, 0.0, 30.711]], "symbols": ["Hf", "S", "S", "Hf", "S", "S", "Hf", "S", "S", "Hf", "S", "S", "Hf", "S", "S", "Hf", "S", "S", "Hf", "S", "S", "Hf", "S", "S", "Hf", "S", "S", "Hf", "S", "S", "Hf", "S", "S", "Hf", "S", "S", "Hf", "S", "S", "Hf", "S", "S", "Hf", "S", "S", "Hf", "S", "S", "Te", "Te", "Te", "Te", "Te", "Te", "Te", "Te", "Te", "Te", "Te", "Te", "Te", "Hf", "Hf", "Hf", "Hf", "Hf", "Hf", "Hf", "Hf", "Hf", "Hf", "Hf", "Hf", "Hf", "Te", "Te", "Te", "Te", "Te", "Te", "Te", "Te", "Te", "Te", "Te", "Te", "Te", "Te", "Te", "Te", "Te", "Te", "Te", "Te", "Te", "Te", "Te", "Te", "Te", "Te", "Hf", "Hf", "Hf", "Hf", "Hf", "Hf", "Hf", "Hf", "Hf", "Hf", "Hf", "Hf", "Hf", "Te", "Te", "Te", "Te", "Te", "Te", "Te", "Te", "Te", "Te", "Te", "Te", "Te"], "positions_A": [[0.467, 0.226, 22.147], [0.453, 2.308, 23.61], [2.28, 1.295, 20.723], [-1.353, 3.377, 22.174], [-1.378, 5.46, 23.638], [0.469, 4.453, 20.779], [-3.166, 6.526, 22.176], [-3.18, 8.625, 23.61], [-1.32, 7.575, 20.78], [-4.979, 9.667, 22.147], [-4.982, 11.764, 23.581], [-3.142, 10.71, 20.723], [4.102, 0.228, 22.149], [4.112, 2.31, 23.605], [5.923, 1.273, 20.707], [2.278, 3.371, 22.203], [2.288, 5.452, 23.67], [4.078, 4.433, 20.764], [0.467, 6.523, 22.256], [0.462, 8.636, 23.67], [2.282, 7.562, 20.818], [-1.343, 9.673, 22.203], [-1.346, 11.788, 23.604], [0.493, 10.694, 20.763], [7.742, 0.228, 22.155], [7.746, 2.329, 23.58], [9.56, 1.265, 20.697], [5.917, 3.368, 22.157], [5.945, 5.45, 23.618], [7.722, 4.42, 20.697], [4.102, 6.512, 22.235], [4.126, 8.622, 23.655], [5.892, 7.551, 20.753], [2.293, 9.666, 22.236], [2.294, 11.794, 23.617], [4.096, 10.688, 20.753], [11.373, 0.226, 22.154], [11.353, 2.326, 23.586], [13.183, 1.287, 20.713], [9.552, 3.374, 22.126], [9.545, 5.458, 23.586], [11.38, 4.441, 20.714], [7.736, 6.515, 22.153], [7.751, 8.61, 23.595], [9.558, 7.566, 20.713], [5.924, 9.66, 22.181], [5.925, 11.77, 23.595], [7.727, 10.705, 20.713], [0.009, -0.001, 17.262], [3.919, 0.965, 17.263], [1.136, 3.863, 17.25], [-1.674, 6.762, 17.252], [-4.473, 9.678, 17.26], [7.824, 1.938, 17.279], [5.046, 4.852, 17.257], [2.238, 7.748, 17.24], [-0.572, 10.644, 17.256], [11.747, 2.893, 17.273], [8.952, 5.81, 17.274], [6.154, 8.728, 17.256], [3.347, 11.623, 17.261], [1.686, 1.608, 15.536], [5.598, 2.584, 15.548], [2.806, 5.486, 15.535], [-0.003, 8.387, 15.535], [-2.798, 11.293, 15.538], [9.507, 3.547, 15.558], [6.719, 6.461, 15.545], [3.915, 9.367, 15.537], [1.112, 12.267, 15.549], [-1.112, 4.506, 15.542], [-3.911, 7.418, 15.542], [7.83, 10.331, 15.536], [12.3, 0.644, 15.545], [-0.556, 2.251, 13.818], [3.366, 3.225, 13.818], [0.562, 6.124, 13.819], [-2.238, 9.033, 13.816], [-5.026, 11.939, 13.81], [7.278, 4.196, 13.829], [4.483, 7.104, 13.82], [1.674, 10.01, 13.821], [6.15, 0.327, 13.822], [11.181, 5.153, 13.826], [8.392, 8.067, 13.817], [5.592, 10.976, 13.816], [10.06, 1.292, 13.829], [0.0, 0.0, 10.538], [3.913, 0.968, 10.538], [1.118, 3.873, 10.538], [-1.677, 6.777, 10.538], [-4.472, 9.682, 10.538], [7.825, 1.936, 10.538], [5.031, 4.841, 10.538], [2.236, 7.745, 10.538], [-0.559, 10.65, 10.538], [11.738, 2.904, 10.538], [8.943, 5.809, 10.538], [6.149, 8.713, 10.538], [3.354, 11.618, 10.538], [1.677, 1.614, 8.819], [5.59, 2.582, 8.819], [2.795, 5.486, 8.819], [0.0, 8.391, 8.819], [-2.795, 11.295, 8.819], [9.502, 3.55, 8.819], [6.708, 6.454, 8.819], [3.913, 9.359, 8.819], [1.118, 12.263, 8.819], [-1.118, 4.518, 8.819], [-3.913, 7.422, 8.819], [7.825, 10.327, 8.819], [12.297, 0.645, 8.819], [-0.559, 2.259, 7.097], [3.354, 3.227, 7.097], [0.559, 6.132, 7.097], [-2.236, 9.036, 7.097], [-5.031, 11.94, 7.097], [7.266, 4.195, 7.097], [4.472, 7.1, 7.097], [1.677, 10.004, 7.097], [6.149, 0.323, 7.097], [11.179, 5.163, 7.097], [8.384, 8.068, 7.097], [5.59, 10.972, 7.097], [10.061, 1.291, 7.097]]}}, {"contact_thickness": "2 layers", "contact_strains": [-0.0041, -0.0041], "area_A2": 217.21, "weight": 0.772, "values": {"electron_barrier_eV": 0.266, "hole_barrier_eV": 1.788, "work_function_of_slab_underside_eV": 4.873, "vacuum_level_change_on_adding_sheet_eV": 0.279, "rigid_work_of_separation_J_per_m2": 0.233, "spacing_between_outer_planes_A": 3.488}, "largest_force_eV_per_A": 0.006, "structure_from_learned_potential": {"cell_A": [[-1.817, -15.732, 0.0], [12.716, -9.439, 0.0], [0.0, 0.0, 30.846]], "symbols": ["Hf", "S", "S", "Hf", "S", "S", "Hf", "S", "S", "Hf", "S", "S", "Hf", "S", "S", "Hf", "S", "S", "Hf", "S", "S", "Hf", "S", "S", "Hf", "S", "S", "Hf", "S", "S", "Hf", "S", "S", "Hf", "S", "S", "Hf", "S", "S", "Hf", "S", "S", "Hf", "S", "S", "Hf", "S", "S", "Hf", "S", "S", "Hf", "S", "S", "Hf", "S", "S", "Te", "Te", "Te", "Te", "Te", "Te", "Te", "Te", "Te", "Te", "Te", "Te", "Te", "Te", "Te", "Te", "Hf", "Hf", "Hf", "Hf", "Hf", "Hf", "Hf", "Hf", "Hf", "Hf", "Hf", "Hf", "Hf", "Hf", "Hf", "Hf", "Te", "Te", "Te", "Te", "Te", "Te", "Te", "Te", "Te", "Te", "Te", "Te", "Te", "Te", "Te", "Te", "Te", "Te", "Te", "Te", "Te", "Te", "Te", "Te", "Te", "Te", "Te", "Te", "Te", "Te", "Te", "Te", "Hf", "Hf", "Hf", "Hf", "Hf", "Hf", "Hf", "Hf", "Hf", "Hf", "Hf", "Hf", "Hf", "Hf", "Hf", "Hf", "Te", "Te", "Te", "Te", "Te", "Te", "Te", "Te", "Te", "Te", "Te", "Te", "Te", "Te", "Te", "Te"], "positions_A": [[4.539, -32.008, 22.415], [4.536, -29.905, 23.843], [6.354, -30.953, 20.993], [2.724, -28.857, 22.406], [2.722, -26.757, 23.831], [4.556, -27.807, 20.98], [0.908, -25.714, 22.395], [0.902, -23.62, 23.839], [2.724, -24.657, 20.971], [9.994, -35.15, 22.408], [9.993, -33.052, 23.838], [11.808, -34.099, 20.956], [8.178, -32.007, 22.406], [8.188, -29.908, 23.838], [9.992, -30.959, 20.955], [6.362, -28.856, 22.43], [6.362, -26.751, 23.845], [8.174, -27.814, 20.969], [4.543, -25.711, 22.408], [4.551, -23.617, 23.846], [6.36, -24.663, 20.956], [2.728, -22.569, 22.433], [2.732, -20.459, 23.845], [4.539, -21.528, 20.979], [0.91, -19.416, 22.417], [0.915, -17.314, 23.833], [2.733, -18.377, 20.961], [11.806, -32.006, 22.408], [11.804, -29.903, 23.834], [13.633, -30.952, 20.996], [9.995, -28.86, 22.395], [9.994, -26.763, 23.831], [11.816, -27.808, 20.956], [8.175, -25.713, 22.407], [8.168, -23.616, 23.845], [9.986, -24.653, 20.98], [6.36, -22.567, 22.407], [6.364, -20.463, 23.831], [8.184, -21.517, 20.97], [4.546, -19.42, 22.405], [4.537, -17.318, 23.832], [6.356, -18.367, 20.955], [2.726, -16.273, 22.389], [2.73, -14.179, 23.833], [4.546, -15.214, 20.96], [0.914, -13.129, 22.416], [0.915, -11.023, 23.834], [2.726, -12.082, 20.955], [11.808, -25.716, 22.405], [11.814, -23.62, 23.844], [13.618, -24.665, 20.96], [9.989, -22.566, 22.432], [9.99, -20.455, 23.839], [11.81, -21.524, 20.995], [8.176, -19.418, 22.396], [8.178, -17.324, 23.833], [9.998, -18.37, 20.955], [8.18, -18.883, 17.466], [5.004, -16.527, 17.467], [1.827, -14.153, 17.468], [-1.362, -11.796, 17.45], [8.639, -14.943, 17.449], [5.446, -12.592, 17.458], [2.28, -10.224, 17.466], [-0.903, -7.866, 17.477], [9.082, -11.011, 17.468], [5.914, -8.649, 17.469], [2.73, -6.299, 17.45], [-0.453, -3.932, 17.466], [9.543, -7.086, 17.468], [6.364, -4.709, 17.46], [3.176, -2.359, 17.468], [0.013, -0.007, 17.46], [9.552, -17.055, 15.715], [6.365, -14.692, 15.713], [3.185, -12.327, 15.707], [0.013, -9.963, 15.716], [10.001, -13.11, 15.71], [6.82, -10.756, 15.717], [3.649, -8.4, 15.711], [0.457, -6.037, 15.715], [10.457, -9.185, 15.718], [7.277, -6.821, 15.717], [4.097, -4.459, 15.715], [0.918, -2.108, 15.708], [9.087, -20.985, 15.711], [5.918, -18.621, 15.706], [2.735, -16.262, 15.722], [-0.441, -13.904, 15.716], [7.275, -16.78, 13.949], [4.091, -14.424, 13.95], [0.911, -12.06, 13.95], [10.452, -19.14, 13.95], [7.723, -12.845, 13.951], [4.549, -10.486, 13.948], [1.368, -8.127, 13.95], [10.905, -15.208, 13.95], [8.18, -8.914, 13.954], [5.004, -6.552, 13.952], [1.822, -4.197, 13.949], [11.358, -11.272, 13.948], [6.818, -20.716, 13.948], [3.636, -18.35, 13.951], [0.463, -15.993, 13.952], [9.998, -23.077, 13.952], [8.175, -18.879, 10.514], [4.996, -16.519, 10.514], [1.817, -14.159, 10.514], [-1.362, -11.799, 10.514], [8.629, -14.946, 10.514], [5.45, -12.586, 10.514], [2.271, -10.226, 10.514], [-0.908, -7.866, 10.514], [9.083, -11.013, 10.514], [5.904, -8.653, 10.514], [2.725, -6.293, 10.514], [-0.454, -3.933, 10.514], [9.537, -7.08, 10.514], [6.358, -4.72, 10.514], [3.179, -2.36, 10.514], [0.0, 0.0, 10.514], [9.537, -17.043, 8.76], [6.358, -14.684, 8.76], [3.179, -12.324, 8.76], [0.0, -9.964, 8.76], [9.991, -13.11, 8.76], [6.812, -10.75, 8.76], [3.633, -8.391, 8.76], [0.454, -6.031, 8.76], [10.446, -9.177, 8.76], [7.266, -6.817, 8.76], [4.087, -4.458, 8.76], [0.908, -2.098, 8.76], [9.083, -20.976, 8.76], [5.904, -18.617, 8.76], [2.725, -16.257, 8.76], [-0.454, -13.897, 8.76], [7.266, -16.781, 7.0], [4.087, -14.421, 7.0], [0.908, -12.062, 7.0], [10.446, -19.141, 7.0], [7.721, -12.848, 7.0], [4.542, -10.488, 7.0], [1.362, -8.128, 7.0], [10.9, -15.208, 7.0], [8.175, -8.915, 7.0], [4.996, -6.555, 7.0], [1.817, -4.195, 7.0], [11.354, -11.275, 7.0], [6.812, -20.714, 7.0], [3.633, -18.354, 7.0], [0.454, -15.995, 7.0], [9.991, -23.074, 7.0]]}, "structure_after_dft": {"cell_A": [[-1.817, -15.732, 0.0], [12.716, -9.439, 0.0], [0.0, 0.0, 30.846]], "symbols": ["Hf", "S", "S", "Hf", "S", "S", "Hf", "S", "S", "Hf", "S", "S", "Hf", "S", "S", "Hf", "S", "S", "Hf", "S", "S", "Hf", "S", "S", "Hf", "S", "S", "Hf", "S", "S", "Hf", "S", "S", "Hf", "S", "S", "Hf", "S", "S", "Hf", "S", "S", "Hf", "S", "S", "Hf", "S", "S", "Hf", "S", "S", "Hf", "S", "S", "Hf", "S", "S", "Te", "Te", "Te", "Te", "Te", "Te", "Te", "Te", "Te", "Te", "Te", "Te", "Te", "Te", "Te", "Te", "Hf", "Hf", "Hf", "Hf", "Hf", "Hf", "Hf", "Hf", "Hf", "Hf", "Hf", "Hf", "Hf", "Hf", "Hf", "Hf", "Te", "Te", "Te", "Te", "Te", "Te", "Te", "Te", "Te", "Te", "Te", "Te", "Te", "Te", "Te", "Te", "Te", "Te", "Te", "Te", "Te", "Te", "Te", "Te", "Te", "Te", "Te", "Te", "Te", "Te", "Te", "Te", "Hf", "Hf", "Hf", "Hf", "Hf", "Hf", "Hf", "Hf", "Hf", "Hf", "Hf", "Hf", "Hf", "Hf", "Hf", "Hf", "Te", "Te", "Te", "Te", "Te", "Te", "Te", "Te", "Te", "Te", "Te", "Te", "Te", "Te", "Te", "Te"], "positions_A": [[4.542, -32.004, 22.35], [4.54, -29.904, 23.786], [6.355, -30.954, 20.924], [2.729, -28.854, 22.343], [2.728, -26.755, 23.774], [4.557, -27.807, 20.912], [0.911, -25.711, 22.336], [0.905, -23.618, 23.781], [2.724, -24.656, 20.904], [9.997, -35.148, 22.342], [9.996, -33.052, 23.78], [11.81, -34.096, 20.893], [8.18, -32.005, 22.342], [8.188, -29.909, 23.782], [9.994, -30.958, 20.893], [6.364, -28.856, 22.361], [6.364, -26.751, 23.782], [8.176, -27.815, 20.904], [4.546, -25.708, 22.338], [4.552, -23.617, 23.782], [6.362, -24.661, 20.888], [2.728, -22.565, 22.36], [2.733, -20.461, 23.786], [4.54, -21.525, 20.911], [0.913, -19.413, 22.351], [0.914, -17.315, 23.78], [2.735, -18.371, 20.9], [11.81, -32.002, 22.342], [11.808, -29.903, 23.778], [13.632, -30.948, 20.925], [9.997, -28.857, 22.336], [9.994, -26.762, 23.774], [11.817, -27.805, 20.896], [8.177, -25.71, 22.338], [8.172, -23.615, 23.782], [9.989, -24.651, 20.911], [6.364, -22.564, 22.338], [6.366, -20.466, 23.774], [8.186, -21.513, 20.904], [4.548, -19.418, 22.342], [4.541, -17.32, 23.779], [6.358, -18.365, 20.896], [2.729, -16.27, 22.334], [2.732, -14.176, 23.78], [4.545, -15.215, 20.901], [0.916, -13.127, 22.35], [0.917, -11.024, 23.778], [2.729, -12.081, 20.896], [11.81, -25.711, 22.343], [11.814, -23.618, 23.786], [13.623, -24.665, 20.9], [9.995, -22.562, 22.36], [9.994, -20.456, 23.781], [11.815, -21.521, 20.924], [8.179, -19.415, 22.336], [8.179, -17.324, 23.778], [10.0, -18.368, 20.893], [8.175, -18.882, 17.421], [5.002, -16.529, 17.421], [1.825, -14.152, 17.421], [-1.368, -11.797, 17.402], [8.639, -14.941, 17.402], [5.442, -12.592, 17.411], [2.277, -10.228, 17.421], [-0.906, -7.867, 17.432], [9.081, -11.01, 17.421], [5.913, -8.651, 17.421], [2.729, -6.303, 17.402], [-0.453, -3.931, 17.421], [9.539, -7.087, 17.42], [6.361, -4.709, 17.411], [3.172, -2.36, 17.421], [0.013, -0.007, 17.41], [9.543, -17.049, 15.67], [6.358, -14.687, 15.667], [3.178, -12.323, 15.656], [0.005, -9.959, 15.67], [9.996, -13.105, 15.662], [6.814, -10.752, 15.669], [3.64, -8.397, 15.662], [0.45, -6.032, 15.67], [10.448, -9.178, 15.668], [7.269, -6.817, 15.668], [4.089, -4.455, 15.666], [0.911, -2.102, 15.656], [9.079, -20.978, 15.662], [5.909, -18.615, 15.656], [2.727, -16.257, 15.676], [-0.448, -13.898, 15.666], [7.273, -16.781, 13.913], [4.088, -14.427, 13.914], [0.908, -12.059, 13.912], [10.449, -19.141, 13.915], [7.721, -12.848, 13.916], [4.547, -10.49, 13.91], [1.364, -8.129, 13.915], [10.903, -15.21, 13.915], [8.177, -8.916, 13.916], [5.0, -6.555, 13.915], [1.818, -4.2, 13.913], [11.355, -11.273, 13.909], [6.813, -20.718, 13.909], [3.632, -18.351, 13.914], [0.462, -15.995, 13.914], [9.994, -23.077, 13.915], [8.175, -18.879, 10.628], [4.996, -16.519, 10.628], [1.817, -14.159, 10.628], [-1.362, -11.799, 10.628], [8.629, -14.946, 10.628], [5.45, -12.586, 10.628], [2.271, -10.226, 10.628], [-0.908, -7.866, 10.628], [9.083, -11.013, 10.628], [5.904, -8.653, 10.628], [2.725, -6.293, 10.628], [-0.454, -3.933, 10.628], [9.537, -7.08, 10.628], [6.358, -4.72, 10.628], [3.179, -2.36, 10.628], [0.0, 0.0, 10.628], [9.537, -17.043, 8.878], [6.358, -14.684, 8.878], [3.179, -12.324, 8.878], [0.0, -9.964, 8.878], [9.991, -13.11, 8.878], [6.812, -10.75, 8.878], [3.633, -8.391, 8.878], [0.454, -6.031, 8.878], [10.446, -9.177, 8.878], [7.266, -6.817, 8.878], [4.087, -4.458, 8.878], [0.908, -2.098, 8.878], [9.083, -20.976, 8.878], [5.904, -18.617, 8.878], [2.725, -16.257, 8.878], [-0.454, -13.897, 8.878], [7.266, -16.781, 7.124], [4.087, -14.421, 7.124], [0.908, -12.062, 7.124], [10.446, -19.141, 7.124], [7.721, -12.848, 7.124], [4.542, -10.488, 7.124], [1.362, -8.128, 7.124], [10.9, -15.208, 7.124], [8.175, -8.915, 7.124], [4.996, -6.555, 7.124], [1.817, -4.195, 7.124], [11.354, -11.275, 7.124], [6.812, -20.714, 7.124], [3.633, -18.354, 7.124], [0.454, -15.995, 7.124], [9.991, -23.074, 7.124]]}}], "notes_on_the_results": {"notes": ["in the slab's own method the sheet's conduction edge lies at +0.08 eV from the Fermi level, so with 0.1 eV of smearing electrons enter that band and hold the Fermi level there; the electron barrier uses HSE06's edge with its spin–orbit shift, which lies at +0.19 eV from that one"]}, "run_times": ["starting structure from the learned potential PET-MAD, 2 runs (126 to 153 atoms): 41 to 66 s each on 16 vCPUs (AMD EPYC).", "r²SCAN+rVV10 relaxation in our DFT code, 2 runs (126 to 153 atoms): 2,665 to 2,799 s each on 60 vCPUs (Intel Xeon).", "r²SCAN+rVV10 single point in our DFT code, 2 runs (126 to 153 atoms): 213 to 476 s each on 60 vCPUs (AMD EPYC, Intel Xeon).", "r²SCAN+rVV10 single points on the whole and its two parts in our DFT code, 2 runs (126 to 153 atoms): 418 to 572 s each on 60 vCPUs (AMD EPYC, Intel Xeon)."]}